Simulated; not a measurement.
{"material": "amorphous SiO₂/largely crystalline HfO₂ with an oxide layer of 75% Sr and 25% Al", "family": "dipole layers between amorphous silica and largely crystalline hafnia", "design": {"dopant": "Al", "codopant": "Sr", "share": 75}, "added_cations_1e14_per_cm2": {"Al": 1.81, "Sr": 5.44}, "method": "Learned potentials made this structure. NEP89 quenched the two films, and PET-MAD relaxed them, and then, with every mass set to 25 u, melted the middle of the stack at 5000 K, held it at 3200 K for 4.5 ps, cooled it to 1400 K in 9 ps and then to 100 K, and relaxed it. r²SCAN at 500 eV (PAW, Γ point, dipole correction) then relaxed it for up to 12 steps, towards 0.12 eV/Å. Atoms tagged 0 stayed where the potentials put them, and those tagged 2 moved as one body. The undoped stacks' and crystalline oxides' values were calculated beforehand in the DFT code, with the same PAW files. A threshold shift is the vacuum step of a blank, which is the same stack with a layer of HfO₂, less this stack's.", "check_against_measurements": "This method missed its check: for six elements, differences between mean shifts were 0.32 V off, where 0.25 was allowed and predicting no change gives 0.44. That supports a large change's direction, and not its size. The other quantities are unchecked. Measured with Al alone, in other stacks: +40 mV for each 10¹⁴/cm² (Suarez-Segovia et al., IEEE Electron Device Letters), and +0.12 V for 0.56 nm of its oxide (Zheng et al., IEEE Transactions on Electron Devices, 2022). Measured with Sr alone, in other stacks: the most negative of five caps of unknown dose (Kirsch et al., Applied Physics Letters, 2008), whose shifts were 0.25 to 0.6 V in size (Sivasubramani et al., VLSI Symposium 2007).", "limits": "There is no silicon channel, gate metal or fixed charge, and the layer was put at the interface by hand. The potentials have no explicit long-range electrostatics. PET-MAD's energies favour large dipoles more than r²SCAN's do, so it probably exaggerates differences between layers. The slab's free faces can set its gap. The melt's height is fixed by an assumed volume for each oxide, which the added thickness mostly repeats.", "note": "This is one small glass. Its step scatters from glass to glass by 0.6 to 1.2 V, depending on the layer, so only the mean of many is a prediction. A state's shares are as the DFT code divides it among the atoms, and another division would give other shares.", "zero_of_the_shifts": "The blank only adds HfO₂ to HfO₂, which should shift nothing, yet its vacuum step lies 0.26 ± 0.05 V from that of the stack with no layer, for an unknown cause. So the zero of these shifts is unsure by about that much, and those from the blank were mostly more negative than the measured ones.", "threshold_shift_of_all_cells_V": {"mean": -0.864, "standard_error": 0.083, "cells": 128, "mean_from_the_stack_with_no_layer": -0.599}, "r2SCAN": {"vacuum_step_hafnia_less_silica_eV": -1.739, "slab_gap_eV": 3.476, "highest_filled_state_shares": {"Si": 0.02, "O": 0.94, "Hf": 0.0, "Sr": 0.04, "Al": 0.0}, "lowest_empty_state_shares": {"Si": 0.01, "O": 0.5, "Hf": 0.2, "Sr": 0.28, "Al": 0.01}, "threshold_shift_V": -0.193, "largest_force_left_eV_per_angstrom": 0.082, "dopants": {"Al": {"effective_coordination_number": 3.85, "oxygen_bond_angstrom": 1.775, "share_of_its_oxygens_on_Si": 0.86, "share_of_its_oxygens_on_Hf": 0.0}, "Sr": {"effective_coordination_number": 4.75, "oxygen_bond_angstrom": 2.502, "share_of_its_oxygens_on_Si": 0.68, "share_of_its_oxygens_on_Hf": 0.48}}, "Si_O_Si_bridges": 40, "oxygens_on_one_Si": 16, "O_O_bonds": 0}, "structure_from_the_learned_potentials": {"cell_angstrom": [10.5, 10.5, 29.0], "elements": "Si O O O O Si Si O O O Si O Si O O Si Si O Si Si O O O O O O O Si O O Si O O O O O O O Si O Si Si O O Si O Si O O O O Si O O O O Si O O O Si O O Si O O Si O O Si Si Si O Hf Hf O O O O O O O O Hf O Hf O O O O O Hf O Hf O Hf O O O O O Hf Hf O O Hf Hf O O O O O Hf Hf O O O O Hf Hf O O O O Hf Hf O O O O Hf Hf O O Hf Hf O Hf Hf O O O Hf O O O Sr O O O Sr O Sr O Al O Sr Sr Al O Sr", "tags": "00000101101101110010101010110010110000110110010101101101111000011010010022122212111111222121212112212111221211122211112212211211122222211221221111111111111111111", "positions_angstrom": [[2.89, 8.423, 5.813], [7.888, 6.806, 6.161], [8.286, 2.009, 7.139], [9.665, 8.575, 5.665], [4.387, 8.602, 5.237], [2.742, 0.051, 16.308], [6.776, 9.222, 8.694], [4.227, 3.656, 9.63], [8.862, 3.321, 13.401], [8.072, 8.752, 7.83], [9.482, 4.57, 12.549], [0.58, 4.368, 12.84], [1.938, 3.24, 6.88], [7.263, 0.044, 9.538], [9.28, 6.08, 13.21], [9.547, 5.111, 9.827], [1.843, 8.073, 8.354], [3.144, 2.26, 6.4], [6.931, 2.721, 15.555], [1.388, 6.0, 6.354], [5.823, 1.985, 10.588], [4.971, 0.527, 5.647], [9.553, 8.861, 12.11], [1.742, 9.541, 5.455], [10.326, 3.664, 9.688], [8.966, 5.626, 8.349], [10.265, 6.374, 10.507], [8.453, 1.725, 13.339], [0.643, 9.047, 7.813], [0.4, 2.81, 6.576], [0.3, 2.106, 9.982], [2.182, 4.626, 6.117], [1.596, 10.048, 11.971], [9.688, 0.716, 13.714], [7.006, 9.18, 5.402], [5.868, 2.868, 6.092], [1.496, 6.551, 7.886], [10.315, 5.756, 6.057], [2.172, 8.602, 11.471], [6.01, 8.328, 9.859], [8.16, 8.385, 6.236], [6.744, 0.693, 10.927], [7.224, 1.586, 14.391], [10.125, 0.452, 6.185], [8.85, 5.644, 6.726], [1.938, 2.119, 10.396], [0.329, 9.528, 6.275], [2.015, 8.295, 9.902], [4.987, 1.571, 8.151], [10.173, 1.333, 11.201], [3.788, 8.673, 11.693], [9.874, 1.693, 7.157], [8.633, 4.6, 11.142], [5.78, 10.15, 11.718], [2.157, 7.042, 5.377], [5.964, 7.516, 12.442], [5.435, 8.545, 11.402], [2.435, 4.597, 11.104], [2.97, 5.49, 13.659], [5.635, 9.435, 7.567], [4.702, 1.822, 6.559], [6.578, 3.609, 8.453], [3.113, 8.473, 7.43], [2.264, 4.381, 12.746], [7.829, 1.24, 11.939], [1.97, 3.516, 8.464], [2.649, 3.528, 9.926], [10.328, 1.296, 8.641], [8.047, 4.34, 6.262], [5.444, 2.722, 9.205], [7.188, 3.207, 6.983], [5.518, 9.542, 5.954], [3.452, 2.081, 21.935], [10.451, 0.61, 23.328], [1.498, 7.401, 17.733], [6.947, 2.08, 21.94], [5.196, 4.568, 23.705], [5.202, 7.009, 23.756], [1.756, 9.227, 16.485], [5.203, 9.817, 23.701], [10.09, 0.941, 18.45], [7.129, 6.078, 17.948], [8.686, 8.925, 20.075], [3.487, 9.691, 19.497], [1.771, 5.91, 19.264], [0.002, 4.883, 19.577], [10.448, 4.608, 21.748], [10.446, 7.332, 21.943], [10.457, 9.859, 21.744], [1.654, 1.334, 16.49], [1.704, 9.814, 23.699], [5.217, 7.035, 17.739], [3.449, 4.609, 21.749], [3.526, 4.742, 19.475], [10.449, 2.083, 21.942], [6.862, 4.899, 19.672], [5.166, 8.634, 20.13], [3.45, 7.329, 21.945], [8.697, 4.568, 23.703], [8.698, 6.044, 20.038], [6.954, 7.327, 21.937], [1.577, 2.118, 18.424], [8.586, 7.366, 18.553], [1.619, 3.466, 20.074], [1.704, 1.756, 23.751], [3.452, 0.61, 23.326], [5.277, 2.074, 18.391], [8.696, 7.012, 23.763], [3.464, 8.079, 18.18], [3.703, 0.263, 17.641], [8.808, 3.452, 20.046], [3.456, 9.854, 21.744], [6.95, 5.862, 23.332], [8.698, 3.198, 22.23], [5.167, 3.408, 20.084], [4.041, 5.389, 17.643], [1.631, 6.408, 16.117], [0.053, 3.495, 17.988], [6.949, 0.612, 23.331], [8.699, 8.448, 22.228], [5.056, 0.584, 19.731], [1.697, 4.564, 23.704], [8.704, 9.821, 23.696], [5.186, 5.967, 19.774], [8.631, 2.423, 18.301], [1.699, 8.445, 22.227], [7.298, 0.941, 18.558], [10.22, 8.656, 18.012], [3.403, 2.98, 18.207], [5.197, 1.761, 23.758], [5.199, 3.2, 22.23], [5.203, 8.446, 22.229], [1.693, 7.006, 23.757], [6.95, 9.858, 21.747], [10.445, 5.86, 23.333], [6.737, 9.847, 19.646], [1.832, 0.575, 19.647], [1.7, 3.198, 22.228], [3.447, 5.86, 23.335], [6.922, 8.579, 18.099], [8.698, 1.76, 23.757], [6.951, 4.605, 21.749], [0.099, 9.864, 19.652], [6.848, 3.456, 18.283], [8.446, 2.682, 16.302], [1.646, 8.613, 20.026], [10.1, 10.472, 16.068], [5.637, 2.154, 16.382], [5.166, 7.072, 15.801], [10.081, 6.124, 17.869], [3.08, 7.713, 14.521], [2.826, 2.99, 13.337], [4.054, 4.213, 15.489], [6.522, 4.167, 15.002], [10.333, 10.401, 12.178], [1.436, 7.509, 12.396], [6.86, 6.407, 14.186], [3.569, 0.902, 12.686], [10.19, 7.261, 12.036], [3.403, 10.413, 14.867], [10.423, 4.743, 15.778]]}, "structure_after_r2SCAN": {"cell_angstrom": [10.5, 10.5, 29.0], "elements": "Si O O O O Si Si O O O Si O Si O O Si Si O Si Si O O O O O O O Si O O Si O O O O O O O Si O Si Si O O Si O Si O O O O Si O O O O Si O O O Si O O Si O O Si O O Si Si Si O Hf Hf O O O O O O O O Hf O Hf O O O O O Hf O Hf O Hf O O O O O Hf Hf O O Hf Hf O O O O O Hf Hf O O O O Hf Hf O O O O Hf Hf O O O O Hf Hf O O Hf Hf O Hf Hf O O O Hf O O O Sr O O O Sr O Sr O Al O Sr Sr Al O Sr", "tags": "00000101101101110010101010110010110000110110010101101101111000011010010022122212111111222121212112212111221211122211112212211211122222211221221111111111111111111", "positions_angstrom": [[2.89, 8.423, 5.813], [7.888, 6.806, 6.161], [8.286, 2.009, 7.139], [9.665, 8.575, 5.665], [4.387, 8.602, 5.237], [2.56, 0.014, 16.154], [6.776, 9.222, 8.694], [4.229, 3.668, 9.636], [8.78, 3.297, 13.347], [8.072, 8.752, 7.83], [9.431, 4.529, 12.488], [0.519, 4.264, 12.755], [1.938, 3.24, 6.88], [7.249, 0.058, 9.502], [9.272, 6.021, 13.206], [9.531, 5.104, 9.816], [1.843, 8.073, 8.354], [3.144, 2.26, 6.4], [6.759, 2.632, 15.384], [1.388, 6.0, 6.354], [5.829, 2.002, 10.581], [4.971, 0.527, 5.647], [9.548, 8.844, 12.145], [1.742, 9.541, 5.455], [10.324, 3.664, 9.695], [8.966, 5.626, 8.349], [10.235, 6.357, 10.523], [8.402, 1.695, 13.265], [0.643, 9.047, 7.813], [0.4, 2.81, 6.576], [0.309, 2.108, 9.976], [2.182, 4.626, 6.117], [1.587, 10.012, 11.954], [9.646, 0.717, 13.669], [7.006, 9.18, 5.402], [5.868, 2.868, 6.092], [1.496, 6.551, 7.886], [10.315, 5.756, 6.057], [2.163, 8.569, 11.466], [6.016, 8.321, 9.846], [8.16, 8.385, 6.236], [6.72, 0.687, 10.887], [7.114, 1.503, 14.235], [10.125, 0.452, 6.185], [8.85, 5.644, 6.726], [1.951, 2.123, 10.387], [0.329, 9.528, 6.275], [2.01, 8.278, 9.899], [4.987, 1.571, 8.151], [10.212, 1.321, 11.199], [3.782, 8.624, 11.682], [9.874, 1.693, 7.157], [8.572, 4.59, 11.093], [5.741, 10.155, 11.666], [2.157, 7.042, 5.377], [6.011, 7.534, 12.414], [5.43, 8.538, 11.38], [2.395, 4.632, 11.056], [2.834, 5.459, 13.626], [5.635, 9.435, 7.567], [4.702, 1.822, 6.559], [6.578, 3.609, 8.453], [3.113, 8.473, 7.43], [2.196, 4.35, 12.676], [7.869, 1.189, 11.841], [1.97, 3.516, 8.464], [2.651, 3.536, 9.915], [10.328, 1.296, 8.641], [8.047, 4.34, 6.262], [5.439, 2.731, 9.199], [7.188, 3.207, 6.983], [5.518, 9.542, 5.954], [3.227, 2.007, 21.746], [10.226, 0.536, 23.139], [1.295, 7.363, 17.593], [6.722, 2.006, 21.75], [4.971, 4.494, 23.515], [4.977, 6.935, 23.566], [1.568, 9.204, 16.367], [4.978, 9.743, 23.512], [9.884, 0.893, 18.287], [6.935, 6.002, 17.776], [8.47, 8.852, 19.895], [3.28, 9.626, 19.314], [1.568, 5.838, 19.097], [-0.204, 4.823, 19.398], [10.223, 4.534, 21.558], [10.221, 7.258, 21.753], [10.231, 9.785, 21.554], [1.477, 1.293, 16.319], [1.479, 9.74, 23.51], [5.029, 6.974, 17.597], [3.224, 4.535, 21.56], [3.324, 4.666, 19.286], [10.224, 2.009, 21.752], [6.655, 4.823, 19.488], [4.957, 8.557, 19.938], [3.224, 7.255, 21.756], [8.472, 4.494, 23.514], [8.49, 5.989, 19.874], [6.728, 7.254, 21.747], [1.362, 2.06, 18.252], [8.379, 7.295, 18.385], [1.403, 3.391, 19.894], [1.478, 1.682, 23.562], [3.227, 0.536, 23.137], [5.063, 1.981, 18.214], [8.47, 6.938, 23.573], [3.267, 8.016, 18.006], [3.528, 0.214, 17.482], [8.587, 3.396, 19.865], [3.23, 9.78, 21.555], [6.725, 5.788, 23.142], [8.473, 3.124, 22.041], [4.947, 3.324, 19.897], [3.846, 5.329, 17.478], [1.439, 6.396, 15.974], [-0.155, 3.441, 17.812], [6.723, 0.538, 23.141], [8.474, 8.374, 22.038], [4.854, 0.509, 19.568], [1.472, 4.49, 23.514], [8.478, 9.747, 23.506], [4.981, 5.89, 19.613], [8.412, 2.368, 18.122], [1.474, 8.371, 22.038], [7.098, 0.881, 18.408], [10.001, 8.607, 17.835], [3.193, 2.914, 18.009], [4.972, 1.687, 23.568], [4.973, 3.126, 22.04], [4.977, 8.372, 22.039], [1.468, 6.932, 23.568], [6.725, 9.784, 21.557], [10.22, 5.786, 23.144], [6.529, 9.774, 19.46], [1.623, 0.501, 19.449], [1.475, 3.124, 22.038], [3.221, 5.786, 23.146], [6.716, 8.514, 17.912], [8.472, 1.687, 23.568], [6.725, 4.532, 21.559], [-0.115, 9.805, 19.473], [6.628, 3.387, 18.1], [8.255, 2.64, 16.141], [1.422, 8.546, 19.832], [9.923, 10.4, 15.944], [5.48, 2.041, 16.21], [5.04, 6.999, 15.668], [9.884, 6.07, 17.702], [2.992, 7.686, 14.471], [2.802, 2.968, 13.231], [3.908, 4.109, 15.36], [6.32, 4.053, 14.801], [10.328, 10.386, 12.162], [1.413, 7.479, 12.379], [6.756, 6.299, 14.128], [3.543, 0.878, 12.605], [10.164, 7.241, 12.042], [3.26, 10.346, 14.74], [10.314, 4.706, 15.596]]}, "run_times": ["melt and quench of 2 cells with the learned potential PET-MAD, 64 runs (161 atoms): 2,512 to 5,317 s each on 4 vCPUs (AMD EPYC, Intel Xeon).", "r²SCAN relaxation, 128 runs (161 atoms): 124 to 1,238 s each on 16 vCPUs (AMD EPYC, Intel Xeon).", "HSE06 single point, 4 runs (161 atoms): 548 to 778 s each on 16 vCPUs (AMD EPYC, Intel Xeon)."]}